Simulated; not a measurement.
{"formula": "La2Rh3CuP4", "space_group": "P-4m2", "property": "Bader charges", "method": {"name": "r²SCAN, with Bader's analysis of the density", "program": "our DFT code", "known_error": "In our tests on over 100 crystals, our DFT code's and VASP's mean charges of an element differed by 0.01 e in the median, and by about 0.3 e at most, in perchlorates, where our DFT code's match a calculation with all the electrons."}, "notes": ["Sites are numbered by element in the order of the structure's list, and are given only where an element's atoms differ by 0.05 e or more.", "A Bader charge is not an oxidation state: in a salt it's usually smaller, and in an alloy it also counts how the atoms share the space.", "Our own script averages the atoms' charges, and gives any maximum of the density on a bond between two like atoms of a non-metal or metalloid to those atoms.", "Electrons between the atoms, as in an electride, count as an atom's unless the density has a maximum there."], "values": {"mean_charges_e": {"La": 1.6, "Rh": -0.41, "Cu": 0.18, "P": -0.54}, "charges_of_unlike_sites_e": {"P1": -0.34, "P2": -0.33, "P3": -0.74}, "mean_basin_volumes_Å3": {"La": 19.8, "Rh": 17.0, "Cu": 12.7, "P": 16.7}}, "structure": {"cell": {"a": 4.231, "c": 9.491}, "sites": [["La", "2g", 0, 0.5, 0.2541], ["Rh", "1a", 0, 0, 0], ["Rh", "2g", 0, 0.5, 0.6086], ["Cu", "1b", 0.5, 0.5, 0], ["P", "1c", 0.5, 0.5, 0.5], ["P", "1d", 0, 0, 0.5], ["P", "2g", 0, 0.5, 0.8671]], "relaxed_in": "r²SCAN", "starting_structure": "a calculated one from the Alexandria database"}, "ground_state": {"method": "r²SCAN", "program": "our DFT code", "energy_above_hull_meV_per_atom": 16, "magnetic_order": "none"}, "run_times": {"this_property": ["Our DFT code, r²SCAN single point with Bader charges (10 atoms, 576 k-points): 30 s on 4 vCPUs (AMD EPYC)."]}}